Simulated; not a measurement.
{"step": "SiH3I* → SiH3* + I*", "face": "Mo₅Si₃(110)", "about": "Part of a network of reactions for the thermal atomic layer deposition of Mo5Si3 on itself. The slab was cut from the crystal at rev-vdW-DF2's lattice (a = 9.661, c = 4.905 Å), and is 6.8 Å thick, with its lowest 39% of atoms held and Si outermost. In rev-vdW-DF2 it had the lowest surface energy of 18 endings of 3 low-index faces that aren't polar, each in its smallest cell, at chemical potentials midway between those of the film's equilibria with its two neighbouring solids. In rev-vdW-DF2's tests of this slab with Cl, CO and an adatom, a finer k-mesh than the energies' moved an energy of adsorption by up to 0.01 eV (0.7%), a wider cell (where the site was the same) by 0.010 eV (0.5%), and more held layers by 0.11 eV (5.8%), where the percentages are of those energies' mean size.", "method": "Plane-wave PAW DFT in our DFT code. rev-vdW-DF2 made the structures and vibrations, from starts that learned potentials proposed, and r²SCAN+rVV10, optB88-vdW and RPBE are single points on those structures. optB88-vdW is close kin to rev-vdW-DF2, so their agreement shows little, and RPBE has no dispersion, so it binds large fragments too weakly. A star marks what is adsorbed. Each fragment is alone in its cell on a clean face, where a film that grows is crowded and rough. Energies are electronic, with no zero-point energy unless they say so. The slab is Mo30Si24, with its lowest 21 atoms held, in a cell of 1.01 nm² by 22.5 Å, with a dipole correction. Its k-mesh is 2×2 shifted for structures and 3×3 for energies, which are extrapolated from a Gaussian smearing of 0.2 eV. Each energy had a search for lower electronic states. rev-vdW-DF2's also tested for a magnet, and the other methods have spin only where it found one. Wavenumbers are with the slab held still, so by the reduced mass the stretch of a bond to one of its atoms is too low, by up to about half where that atom is much the lighter. Reactants and products are each at their lowest found, and apart, from runs that aren't among those timed here. For a metal complex that any cycle doses, a whole silane, H2, O2, O3 and N2O, that is only among the forms in which it lands from the gas. Free molecules and solids were relaxed in rev-vdW-DF2 too, in cells and meshes of their own, and each method has one cutoff for them and the slab. Atoms count as bonded within 1.22 times the sum of their covalent radii plus 0.1 Å, and hollows of different stacking aren't told apart.", "search": "The learned potential PET-MAD began 18 scans and 40 guesses with the bonds half made, and refined the lowest, which it also tried at 24 other places. Another learned potential climbed from 32 copies of the lowest tops. DFT tried 2 of the lowest paths, and a lower one may exist. Moves between sites and conformers are taken to be faster than the step. One calculator jumped between all these structures, which is the likely cause of any warning on its trajectory's energy.", "known_errors": ["Against 15 barriers of small molecules on Ru, Rh, Ir and NiAl, derived from measurements (three are those of functionals that match molecular beams, one of them RPBE), the mean absolute error was 0.41 eV (46% of the mean size) in rev-vdW-DF2, 0.50 (55%) in r²SCAN+rVV10, 0.35 (39%) in optB88-vdW and 0.16 (18%) in RPBE. On average rev-vdW-DF2 put the 7 from the gas 0.56 eV (77%) too low, the 5 splittings on the surface 0.29 eV (31%) too low and the 3 recombinations 0.28 eV (22%) too high. In rev-vdW-DF2, 29 differences between them of over 0.2 eV (0.87 on average) were 58% off, and 86% had the right sign. So rev-vdW-DF2 missed our pass mark (0.2 eV and 25%, with differences under 50% off and 85% right in sign). RPBE met it. Trends between faces are barely tested. No measured case had a halogen, a precursor or a large ligand, or was on Mo or a silicide.", "A random 162 steps were searched again on PET-MAD alone, about three times as hard and from another seed. In rev-vdW-DF2 its top was over 0.1 eV lower (about 14% of a typical barrier) in 24, and that much higher in 11. Only 10 of the lower ones were converged saddles that lead to the products, and those were at most 0.5 eV lower.", "As a test of the program alone, VASP made r²SCAN+rVV10 single points on the same structures for 1099 steps of smaller fragments without spin. Its barriers differed from our DFT code's by a mean 0.004 eV (0.6% of their mean size), and by at most 0.03."], "outcome": "On the lowest proposed path DFT couldn't converge this step's saddle, so the barrier is only an estimate, which may be too high or too low. The top is no stationary point: DFT relaxed it with its reacting coordinates held where PET-MAD's path was highest, and with springs on any other bond within the adsorbate that was about to part. ", "reaction_energy_eV": {"rev-vdW-DF2": -1.22, "r²SCAN+rVV10": -1.2, "optB88-vdW": -1.28, "RPBE": -1.08, "range": "0.20 eV, 17% of their mean size (0.08 eV without RPBE)", "signs": "agree"}, "in_rev-vdW-DF2": {"apart": {"SiH3I*": "Si to 2 Mo; H to 1 Mo (×2)", "I*": "I to 2 Mo", "SiH3*": "Si to 2 Mo; H to 1 Mo"}, "at_the_top": {"bonds_to_the_slab_Å": {"Si1–Mo(s)": [2.43, 2.66], "Si1–Si(s)": [2.88], "H3–Mo(s)": [1.83], "H4–Mo(s)": [1.75]}, "own_bonds_Å": {"Si1–H2": 1.49, "Si1–H3": 1.65, "Si1–H4": 1.77, "Si1–I5": 2.77}, "bader_charge_e": -0.46, "bader_charges_e": {"Si1": 1.47, "H2": -0.6, "H3": -0.55, "H4": -0.39, "I5": -0.39}, "work_function_eV": {"clean": 4.92, "with_it": 4.78}, "d_band_centre_of_the_bonded_atoms_when_clean_eV": -0.32, "largest_move_of_a_slab_atom_Å": 0.24, "wavenumbers_cm-1": "44i 30 74 129 194 311 372 496 587 705 910 1350 1499 1701 2128", "structure_Å": "Si1 0.00 0.00 1.20; H2 -0.25 0.35 2.63; H3 -1.49 -0.68 1.03; H4 -0.28 1.71 0.82; I5 1.71 -2.01 2.05; Si(s) 1.16 -1.34 -1.07; Mo(s) 0.29 1.34 -0.79; Mo(s) -1.60 -0.73 -0.79"}}, "doubts": ["Some of these results are doubtful; see the notes after them."], "notes_on_the_results": {"doubts": ["On PET-MAD the molecule broke as it landed in 9 of 40 tries, so it probably also has a faster way to split than this one."]}, "run_times": ["a search for a fragment's poses with the learned potential PET-MAD (59 atoms): 329 s on 16 vCPUs (AMD EPYC).", "a search for a step's saddles with the learned potential PET-MAD (59 atoms): 611 s on 16 vCPUs (AMD EPYC).", "rev-vdW-DF2 search for a saddle and its ends in our DFT code, with the learned potential PET-MAD choosing the steps, 2 runs (59 atoms): 448 to 1,000 s each on 16 vCPUs (AMD EPYC).", "rev-vdW-DF2 relaxation of a slab in our DFT code (54 atoms): 20 s on 16 vCPUs (AMD EPYC).", "rev-vdW-DF2 single point on a slab in our DFT code, with a search for lower electronic states, 3 runs (54 to 59 atoms): 14 to 138 s each on 16 vCPUs (AMD EPYC, Intel Xeon).", "r²SCAN+rVV10 single point on a slab in our DFT code, with a search for lower electronic states, 2 runs (54 to 59 atoms): 77 to 105 s each on 16 vCPUs (AMD EPYC, Intel Xeon).", "optB88-vdW single point on a slab in our DFT code, with a search for lower electronic states, 2 runs (54 to 59 atoms): 19 to 24 s each on 16 vCPUs (AMD EPYC).", "RPBE single point on a slab in our DFT code, with a search for lower electronic states, 2 runs (54 to 59 atoms): 16 to 64 s each on 16 vCPUs (AMD EPYC, Intel Xeon).", "searches for saddles and their ends with a learned potential, and not DFT (59 atoms): 25 s on one shared H100.", "rev-vdW-DF2 force constants of an adsorbate by finite differences in our DFT code (59 atoms): 256 s on 16 vCPUs (AMD EPYC)."]}